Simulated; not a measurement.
{"series": "W in place of Al at the interfaces of RuAl (CsCl type)", "what_changes": "the other material or the faces that meet", "about": "These values are gathered from the members' own records, and the series may have further members that aren't given here. A pair of members is compared in the methods that have both. The methods disagree on it if two put it in opposite orders, each by more than any stated margin, and it's otherwise too close to tell if one is within that margin. Signs are counted likewise. A percentage is null where the mean size is within the margin. Agreement between methods doesn't show that they're right.", "quantities": [{"quantity": "segregation energy, in eV: the guest's lowest form at the interface less its lowest in the bulk, so negative where it's bound", "methods_and_checks": ["r²SCAN relaxations, from a learned potential's search, with the other methods as single points on those structures, scaled to their own lattices. They're at 0 K, with one guest in a small periodic cell. A guest is kept to its named sort of site, in the bulk too, though it may prefer another. In our tests on 6 cases at interfaces, twice the area moved the lowest segregation energy by 0.04 eV on average (8% of the mean size, and at most 0.11 eV), and the change in the work of separation by 0.07 eV on average (8% of the mean size, and at most 0.18 eV). Harder searches on other potentials found a form over 0.05 eV lower, in the bulk or at the interface, in none of 20 random cases, and on the faces in 4 of 20. None of those tests had a compound wire or SiO2. Too few measurements could be compared to pass or fail our segregation energies at interfaces. Against the only one, a loosely measured enthalpy at Al's interface with Al₂O₃, r²SCAN bound the guest too weakly, by 57% of the measured size."], "members": [{"member": "coincidence interface of RuAl(110) with N-terminated TiN(111)", "r²SCAN": 0.06, "PBEsol": 0.04, "RPBE": 0.03}, {"member": "coincidence interface of RuAl(110) with Si-terminated 3C-SiC(111)", "note": "In r²SCAN, at the interface, the cell without the guest is magnetic, which may be an artefact.", "r²SCAN": 0.15, "PBEsol": 0.12, "RPBE": 0.11}, {"member": "coincidence interface of RuAl(110) with Ti-terminated TiN(111)", "r²SCAN": 0.13, "PBEsol": 0.09, "RPBE": 0.1}, {"member": "coincidence interface of RuAl(110) with Ta-terminated WC-type TaN(0001)", "r²SCAN": 0.14, "PBEsol": 0.11, "RPBE": 0.11}, {"member": "metastable form of the coincidence interface of RuAl(110) with O-terminated α-quartz SiO2(0001)", "note": "The clean interface is only metastable. In r²SCAN, at the interface, the final single point has forces of up to 0.39 eV/Å, so the form may lie somewhat lower. In r²SCAN and RPBE, at the interface, the cell without the guest is magnetic, which may be an artefact. The clean interface already has Ru on sites of the crystal's Al (0.5 to 2.6 Å from the plane). Sites here are named by their atoms in the clean cell. So a guest or vacancy in such an atom's place is really on the other sublattice, and its binding includes that antisite's removal, while the other element in its place restores the crystal's order.", "r²SCAN": 0.41, "PBEsol": 0.23, "RPBE": 0.29}, {"member": "coincidence interface of RuAl(110) with O-terminated α-quartz SiO2(0001)", "note": "In r²SCAN, at the interface, the final single point has forces of up to 0.25 eV/Å, so the form may lie somewhat lower. In r²SCAN and RPBE, at the interface, the cell without the guest is magnetic, which may be an artefact. The clean interface already has Ru on sites of the crystal's Al (2.4 to 2.6 Å from the plane). Sites here are named by their atoms in the clean cell. So a guest or vacancy in such an atom's place is really on the other sublattice, and its binding includes that antisite's removal, while the other element in its place restores the crystal's order.", "r²SCAN": 0.7, "PBEsol": 0.62, "RPBE": 0.63}], "agreement": {"margin": 0.05, "all methods": {"on_each_member's_sign": {"agree": 5, "disagree": 0, "too_close_to_tell": 1}, "on_each_pair's_order": {"agree": 11, "disagree": 0, "too_close_to_tell": 4}}, "PBEsol against r²SCAN": {"on_each_member's_sign": {"agree": 5, "disagree": 0, "too_close_to_tell": 1}, "on_each_pair's_order": {"agree": 11, "disagree": 0, "too_close_to_tell": 4}, "mean_difference": -0.0633, "mean_absolute_difference_as_percent_of_the_mean_size": 23.9, "mean_absolute_difference_in_changes_between_members_as_percent_of_their_mean_size": 23.7}, "RPBE against r²SCAN": {"on_each_member's_sign": {"agree": 5, "disagree": 0, "too_close_to_tell": 1}, "on_each_pair's_order": {"agree": 12, "disagree": 0, "too_close_to_tell": 3}, "mean_difference": -0.0533, "mean_absolute_difference_as_percent_of_the_mean_size": 20.1, "mean_absolute_difference_in_changes_between_members_as_percent_of_their_mean_size": 14.3}}}, {"quantity": "change in the ideal work of separation, in eV for each guest, when the interface is parted into two free faces, with the guest on the face of the wire", "methods_and_checks": ["r²SCAN relaxations, from a learned potential's search, with the other methods as single points on those structures, scaled to their own lattices. They're at 0 K, with one guest in a small periodic cell. A guest is kept to its named sort of site, in the bulk too, though it may prefer another. In our tests on 6 cases at interfaces, twice the area moved the lowest segregation energy by 0.04 eV on average (8% of the mean size, and at most 0.11 eV), and the change in the work of separation by 0.07 eV on average (8% of the mean size, and at most 0.18 eV). Harder searches on other potentials found a form over 0.05 eV lower, in the bulk or at the interface, in none of 20 random cases, and on the faces in 4 of 20. None of those tests had a compound wire or SiO2. This sort missed its lab check, of the sign of a guest's effect on adhesion. With the guest in the lowest form that counted on either face, r²SCAN (in some cases r²SCAN+rVV10) had the right sign in 12 of 13 cases where it lowers a measured adhesion, and in 6 of 11 where it raises one (3 of 11 before we found values on oxides' faces unsound, and stopped counting them). With the guest kept on the wire's face those were 9 of 13 and 9 of 11. Most of the measurements are loose, and a bare face can be far more reactive than a real one."], "members": [{"member": "coincidence interface of RuAl(110) with N-terminated TiN(111)", "note": "In r²SCAN, on the faces, the cell without the guest is magnetic, which may be an artefact.", "r²SCAN": -0.11, "PBEsol": -0.1, "RPBE": -0.08}, {"member": "coincidence interface of RuAl(110) with Si-terminated 3C-SiC(111)", "note": "In r²SCAN, at the interface, the cell without the guest is magnetic, which may be an artefact. In r²SCAN, PBEsol and RPBE, on the faces, the cell without the guest is magnetic, and the guest can change its moments.", "r²SCAN": -0.22, "PBEsol": -0.19, "RPBE": -0.17}, {"member": "coincidence interface of RuAl(110) with Ti-terminated TiN(111)", "note": "In r²SCAN, PBEsol and RPBE, on the faces, the cell without the guest is magnetic, and the guest can change its moments. The clean RuAl parts more easily within itself, so this isn't where the joint would break, and its own atoms may also gain by staying on the other face.", "r²SCAN": -0.24, "PBEsol": -0.2, "RPBE": -0.2}, {"member": "coincidence interface of RuAl(110) with Ta-terminated WC-type TaN(0001)", "note": "In r²SCAN, on the faces, the program questioned a state or an energy (lower_energy_magnetic_state). In r²SCAN, on the faces, the cell without the guest is magnetic, which may be an artefact. The clean RuAl parts more easily within itself, so this isn't where the joint would break, and its own atoms may also gain by staying on the other face.", "r²SCAN": -0.26, "PBEsol": -0.23, "RPBE": -0.22}, {"member": "metastable form of the coincidence interface of RuAl(110) with O-terminated α-quartz SiO2(0001)", "note": "The clean interface is only metastable. In r²SCAN, at the interface, the final single point has forces of up to 0.39 eV/Å, so the form may lie somewhat lower. In r²SCAN and RPBE, at the interface, the cell without the guest is magnetic, which may be an artefact. In r²SCAN, PBEsol and RPBE, on the faces, the cell without the guest is magnetic, and the guest can change its moments. The clean RuAl parts more easily within itself, so this isn't where the joint would break, and its own atoms may also gain by staying on the other face. So its faces are metastable, and the value of a guest that disturbs them is unsure by up to about 2.1 eV. The bare oxygen-rich face is far more reactive than a real one, and the lowest way of pairing its oxygens wasn't searched for. The clean interface already has Ru on sites of the crystal's Al (0.5 to 2.6 Å from the plane). Sites here are named by their atoms in the clean cell. So a guest or vacancy in such an atom's place is really on the other sublattice, and its binding includes that antisite's removal, while the other element in its place restores the crystal's order.", "r²SCAN": 0.08, "PBEsol": 0.11, "RPBE": 0.07}, {"member": "coincidence interface of RuAl(110) with O-terminated α-quartz SiO2(0001)", "note": "In r²SCAN, at the interface, the final single point has forces of up to 0.25 eV/Å, so the form may lie somewhat lower. In r²SCAN and RPBE, at the interface, the cell without the guest is magnetic, which may be an artefact. In r²SCAN and RPBE, on the faces, the cell without the guest is magnetic, which may be an artefact. The clean RuAl parts more easily within itself, so this isn't where the joint would break, and its own atoms may also gain by staying on the other face. So its faces are metastable, and the value of a guest that disturbs them is unsure by up to about 1.3 eV. The bare oxygen-rich face is far more reactive than a real one, and the lowest way of pairing its oxygens wasn't searched for. The clean interface already has Ru on sites of the crystal's Al (2.4 to 2.6 Å from the plane). Sites here are named by their atoms in the clean cell. So a guest or vacancy in such an atom's place is really on the other sublattice, and its binding includes that antisite's removal, while the other element in its place restores the crystal's order.", "r²SCAN": 0.0, "PBEsol": 0.02, "RPBE": -0.01}], "agreement": {"margin": 0.05, "all methods": {"on_each_member's_sign": {"agree": 5, "disagree": 0, "too_close_to_tell": 1}, "on_each_pair's_order": {"agree": 12, "disagree": 0, "too_close_to_tell": 3}}, "PBEsol against r²SCAN": {"on_each_member's_sign": {"agree": 5, "disagree": 0, "too_close_to_tell": 1}, "on_each_pair's_order": {"agree": 12, "disagree": 0, "too_close_to_tell": 3}, "mean_difference": 0.0267, "mean_absolute_difference_as_percent_of_the_mean_size": 17.6, "mean_absolute_difference_in_changes_between_members_as_percent_of_their_mean_size": 7.1}, "RPBE against r²SCAN": {"on_each_member's_sign": {"agree": 5, "disagree": 0, "too_close_to_tell": 1}, "on_each_pair's_order": {"agree": 12, "disagree": 0, "too_close_to_tell": 3}, "mean_difference": 0.0233, "mean_absolute_difference_as_percent_of_the_mean_size": 19.8, "mean_absolute_difference_in_changes_between_members_as_percent_of_their_mean_size": 18.2}}}]}